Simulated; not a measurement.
{"formula": "BaMn2PN", "space_group": "Cmcm", "property": "altermagnetism and spin splitting", "method": {"name": "r²SCAN", "program": "dft", "known_error": "Its classing of a given order agreed with a second analysis for all 137 antiferromagnets in our tests, so it is as sure as the calculated order and structure."}, "notes": ["The remaining notes are on the crystal's structure and ground state.", "r²SCAN can choose the wrong magnetic order, or give one to a crystal that really has none."], "caution": "The crystal's structure or ground state is in some doubt; see the notes after the results.", "values": {"is_altermagnet": false, "largest_spin_moment_within_a_sphere_μB": 3.32, "best_other_order_less_best_altermagnet_meV_per_magnetic_atom": -152}, "structure": {"cell": {"a": 5.493, "b": 12.582, "c": 5.423}, "sites": [["Ba", "4c", 0, 0.2471, 0.25], ["Mn", "8e", 0.2676, 0, 0], ["P", "4c", 0, 0.8856, 0.25], ["N", "4c", 0, 0.5633, 0.25]], "relaxed_in": "r²SCAN", "starting_structure": "a calculated one from the Alexandria database"}, "ground_state": {"method": "r²SCAN", "program": "dft", "energy_above_hull_meV_per_atom": 24, "magnetic_order": "antiferromagnetic"}, "notes_on_the_results": {"notes": ["In the calculated order, spins are opposed in all of the Mn–Mn pairs at 2.55 Å and in all at 2.71 Å. The real crystal's pattern can be another.", "It isn't an altermagnet, since an inversion takes one spin's atoms to the other's, which makes the two spins' bands the same at every k-point. Of the orders that were searched, the best altermagnet lies 152 meV per Mn higher. That compares the best order of each sort on the structure and k-points of the search's rougher runs, and so leaves out what each gains by relaxing.", "The remaining notes are on the crystal's structure and ground state.", "Without a U, the gap in r²SCAN of a compound with moments on an open d shell can be several times too narrow."]}}